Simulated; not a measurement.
{"material": "amorphous Ag₂₀Ge₁₉Si₁₁S₅₀", "nominal_atomic_percent": {"Ag": 20.0, "Ge": 19.0, "S": 50.0, "Si": 11.0}, "how_its_cells_were_made": "The learned potential PET-MAD-S 1.6 cooled 6 melts of about 100 atoms (starting temperature 1600 to 1900 K) at 18 to 21 K/ps, under 1 GPa and with its pressure corrected to DFT's, to 45% of their starting temperature, and then to 300 K in a few ps. VASP, in r²SCAN+rVV10 without spin, then relaxed each glass's atoms and volume at 0 K. The melts were cooled under a load, which was chosen to bring six trial glasses near their measured densities. So fast a quench leaves more disorder than a real glass has, and the composition may really crystallise or unmix.", "cell": "Number 4 of 6. One cell's values scatter about the glass's.", "atoms_in_the_cell": {"Ag": 20, "Ge": 19, "S": 50, "Si": 11}, "structure": {"method": "A learned potential's quench, last relaxed in r²SCAN+rVV10 by our DFT code.", "cubic_cell_side_angstrom": 13.003, "positions_angstrom": {"Ag": [[6.01, 4.48, 8.74], [8.66, 5.48, 8.32], [4.92, 0.31, 4.06], [1.69, 2.08, 5.61], [7.78, 12.73, 11.62], [12.1, 1.65, 0.08], [1.76, 8.56, 2.53], [2.02, 2.55, 11.92], [12.16, 6.77, 8.66], [8.4, 5.67, 12.52], [9.31, 0.37, 3.12], [8.37, 9.45, 8.82], [3.25, 4.96, 0.4], [10.19, 2.96, 3.81], [5.66, 6.4, 3.52], [8.02, 2.31, 5.23], [2.59, 9.12, 9.81], [8.61, 12.73, 6.93], [8.2, 2.5, 8.16], [6.54, 7.05, 6.87]], "Ge": [[2.26, 11.09, 2.02], [9.17, 9.1, 11.43], [0.82, 9.77, 11.82], [3.45, 4.95, 8.78], [10.42, 10.51, 1.55], [9.28, 4.58, 5.97], [8.21, 2.57, 2.04], [5.92, 7.85, 10.46], [6.27, 4.21, 2.39], [1.0, 10.94, 6.23], [5.12, 12.94, 10.76], [0.47, 4.62, 9.02], [3.97, 11.28, 7.43], [1.42, 12.99, 10.82], [2.17, 4.37, 4.19], [11.03, 0.62, 6.37], [11.7, 2.9, 9.49], [11.36, 5.81, 4.83], [4.14, 9.24, 12.68]], "S": [[3.57, 0.43, 6.27], [9.77, 11.55, 8.9], [11.16, 8.01, 4.44], [7.04, 0.9, 0.92], [9.64, 11.15, 12.45], [0.83, 2.9, 1.23], [0.52, 5.51, 5.63], [9.49, 3.54, 0.31], [12.61, 9.07, 0.87], [6.05, 2.83, 6.71], [4.38, 1.77, 9.52], [11.52, 8.29, 10.78], [6.13, 12.34, 7.96], [3.89, 7.35, 11.28], [5.41, 9.75, 4.92], [1.9, 8.84, 5.07], [10.88, 1.31, 10.97], [3.85, 0.93, 12.69], [3.16, 11.59, 9.82], [7.46, 9.85, 2.43], [10.19, 4.48, 10.26], [10.63, 2.65, 7.47], [4.47, 8.06, 1.93], [12.8, 0.05, 7.81], [7.37, 12.68, 4.53], [7.15, 6.01, 10.4], [4.62, 2.52, 2.77], [9.52, 7.69, 0.45], [12.2, 11.14, 4.64], [8.87, 10.05, 5.77], [2.07, 4.73, 10.7], [1.41, 11.79, 12.94], [6.43, 9.4, 11.99], [12.37, 1.68, 4.65], [12.78, 9.66, 7.8], [11.3, 4.97, 2.68], [1.99, 3.45, 7.77], [12.55, 11.53, 10.76], [3.73, 5.82, 5.25], [1.78, 5.89, 2.27], [2.32, 7.12, 8.13], [5.58, 4.08, 0.1], [1.77, 0.07, 3.1], [7.54, 2.13, 10.55], [5.92, 8.79, 8.46], [9.93, 7.63, 7.72], [11.38, 12.82, 1.83], [4.55, 11.59, 2.0], [7.99, 6.6, 4.91], [12.55, 5.7, 12.59]], "Si": [[9.45, 7.99, 5.7], [11.86, 11.33, 8.71], [0.08, 4.84, 1.47], [5.08, 1.16, 7.62], [5.34, 9.77, 2.77], [5.24, 2.05, 0.76], [7.35, 10.56, 4.43], [2.13, 7.02, 6.03], [9.35, 2.8, 11.31], [11.53, 7.57, 12.76], [12.72, 12.84, 3.53]]}}, "density": {"method": "The volume that VASP's r²SCAN+rVV10 gave after the learned potential's quench.", "known_error": "It was about 4% under the measured density in 32 chalcogenide glasses and films.", "g_per_cm3": 4.12}, "thermal_conductivity": {"method": "Calculated by the harmonic theory of Allen and Feldman, in r²SCAN+rVV10 without spin, by our plane-wave PAW DFT code. That relaxed the cell's atoms again at its volume, to 0.003 eV/Å, and found its force constants by perturbation theory, at 420 eV and Γ. They were interpolated to 4×4×4 wavevectors, with the long-ranged forces of the Born charges. A mode's diffusivity sums its couplings to the others by the heat flux, and we gave that sum's delta function a Gaussian's standard deviation of 0.57 meV, which is four spacings of the lower half of the modes. The modes have Bose–Einstein statistics, and the structure is frozen at every temperature. Anharmonicity, the long free paths of sound waves, any electrons' heat and a film's interfaces are left out.", "known_error": "It usually reads low, and it failed its check on changes. For about 35 chalcogenide glasses and films at room temperature, it gave a median of about 0.75 of the measured value, and 0.6 to 1.15 for eight in ten. Most bulk selenides read about 0.7, as did Ge₂Sb₂Te₅, the best-measured film, while one laboratory's films and two Te-rich glasses mostly read high. It followed the changes among bulk Ge–Ga–Se glasses, but among like tellurides it did worse than assuming none. Other temperatures are unchecked, and many such glasses soften or crystallise below 600 K.", "at_300_k_w_per_m_k": 0.216, "along_x_y_and_z_at_300_k_w_per_m_k": [0.23, 0.199, 0.22], "by_temperature_w_per_m_k": {"100 K": 0.175, "150 K": 0.196, "200 K": 0.207, "250 K": 0.213, "300 K": 0.216, "400 K": 0.221, "500 K": 0.223, "600 K": 0.224}}, "dielectric_response": {"method": "Perturbation theory in r²SCAN+rVV10 by our DFT code, on one shifted k-point, with the ions' part from the harmonic modes at Γ. One soft mode can dominate that part in a cell.", "known_error": "These weren't checked against measurements, and defect levels in a quenched cell's gap can inflate them. In 99 chalcogenide cells the electronic constant was a median 6% above that of a method in VASP, and the static one 9%. In this cell, the program warned that the k-points may be too few for this response.", "electronic_dielectric_constant": 7.91, "static_dielectric_constant": 16.7, "mean_born_charges_e": {"Ag": 1.1, "Ge": 2.28, "S": -1.93, "Si": 2.84}}, "run_times": ["r²SCAN+rVV10 relaxation, perturbation theory with a field and Allen–Feldman sums in our DFT code (100 atoms): 1,097 s on 16 vCPUs (AMD EPYC)."]}